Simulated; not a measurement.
{"formula": "KGd(CO3)2", "space_group": "C2/c", "property": "Raman spectrum", "method": {"name": "harmonic modes at Γ, from force constants by displacements in r²SCAN, and Raman tensors by perturbation theory in PBEsol, with Placzek's formula for a powder's areas at 532 nm and 300 K, off resonance", "program": "The DFT code, with our own scripts for the modes, their symmetries and their areas", "known_error": "In our tests on 11 magnets with a gap, ten of them with a U, half of 62 measured Raman lines were met within 1.2%, and nine in ten within 3.8%."}, "notes": ["Strongest means of largest area. Widths aren't calculated, and a narrow line may stand taller.", "At third order the DFT code takes a magnet only in a GGA without a U, whose gap is usually far too narrow, and the response may then be several times too large. So the lines' areas, the permittivity and any longitudinal frequency are unsettled, and nothing that rests on them counts as a value.", "Only a few kinds of bond are examined in naming a mode's motion, so it may also stretch others.", "Scattering by magnons is left out.", "The remaining notes are on the crystal's structure and ground state.", "The gap in r²SCAN is typically 20 to 30% too narrow, by our tests.", "r²SCAN can choose the wrong magnetic order, or give one to a crystal that really has none."], "caution": "Some of these results are doubtful; see the notes after them.", "structure": {"cell": {"a": 8.458, "b": 9.683, "c": 6.962, "beta": 110.51}, "sites": [["K", "4e", 0, 0.1261, 0.25], ["Gd", "4e", 0, 0.5967, 0.25], ["C", "8f", 0.233, 0.3777, 0.2598], ["O", "8f", 0.0879, 0.3834, 0.1094], ["O", "8f", 0.173, 0.2277, 0.7151], ["O", "8f", 0.229, 0.0192, 0.6171]], "relaxed_in": "r²SCAN", "starting_structure": "a calculated one from the Materials Project"}, "values": {"lines_allowed_by_symmetry": 30, "strongest_line_cm-1": null, "strongest_line_percent_of_area": null, "strongest_line_efficiency_1e-9_per_cm_per_sr": null, "total_efficiency_1e-9_per_cm_per_sr": null, "lines": [{"frequency_cm-1": 71, "symmetry": "Bg", "area_percent_of_strongest": null, "kinetic_energy_and_motion": "Gd 57%, O 26%"}, {"frequency_cm-1": 72, "symmetry": "Ag", "area_percent_of_strongest": null, "kinetic_energy_and_motion": "Gd 53%, O 35%"}, {"frequency_cm-1": 86, "symmetry": "Bg", "area_percent_of_strongest": null, "kinetic_energy_and_motion": "O 71%, K 16%; turns CO₃ groups"}, {"frequency_cm-1": 109, "symmetry": "Ag", "area_percent_of_strongest": null, "kinetic_energy_and_motion": "K 58%, Gd 19%, O 18%"}, {"frequency_cm-1": 112, "symmetry": "Bg", "area_percent_of_strongest": null, "kinetic_energy_and_motion": "K 62%, O 33%"}, {"frequency_cm-1": 122, "symmetry": "Bg", "area_percent_of_strongest": null, "kinetic_energy_and_motion": "K 78%"}, {"frequency_cm-1": 135, "symmetry": "Ag", "area_percent_of_strongest": null, "kinetic_energy_and_motion": "O 75%"}, {"frequency_cm-1": 137, "symmetry": "Bg", "area_percent_of_strongest": null, "kinetic_energy_and_motion": "Gd 68%, O 22%"}, {"frequency_cm-1": 147, "symmetry": "Bg", "area_percent_of_strongest": null, "kinetic_energy_and_motion": "O 77%"}, {"frequency_cm-1": 151, "symmetry": "Ag", "area_percent_of_strongest": null, "kinetic_energy_and_motion": "O 65%, K 16%"}, {"frequency_cm-1": 170, "symmetry": "Bg", "area_percent_of_strongest": null, "kinetic_energy_and_motion": "O 62%, Gd 24%"}, {"frequency_cm-1": 185, "symmetry": "Ag", "area_percent_of_strongest": null, "kinetic_energy_and_motion": "O 97%; turns CO₃ groups"}, {"frequency_cm-1": 209, "symmetry": "Ag", "area_percent_of_strongest": null, "kinetic_energy_and_motion": "O 85%; turns CO₃ groups"}, {"frequency_cm-1": 211, "symmetry": "Bg", "area_percent_of_strongest": null, "kinetic_energy_and_motion": "O 83%"}, {"frequency_cm-1": 239, "symmetry": "Bg", "area_percent_of_strongest": null, "kinetic_energy_and_motion": "O 82%; stretches Gd–O"}, {"frequency_cm-1": 247, "symmetry": "Ag", "area_percent_of_strongest": null, "kinetic_energy_and_motion": "O 72%; shifts CO₃ groups"}, {"frequency_cm-1": 276, "symmetry": "Bg", "area_percent_of_strongest": null, "kinetic_energy_and_motion": "O 79%; shifts CO₃ groups"}, {"frequency_cm-1": 336, "symmetry": "Ag", "area_percent_of_strongest": null, "kinetic_energy_and_motion": "O 93%; turns CO₃ groups"}, {"frequency_cm-1": 668, "symmetry": "Bg", "area_percent_of_strongest": null, "kinetic_energy_and_motion": "O 92%; bends CO₃ groups"}, {"frequency_cm-1": 673, "symmetry": "Ag", "area_percent_of_strongest": null, "kinetic_energy_and_motion": "O 91%; bends CO₃ groups"}, {"frequency_cm-1": 740, "symmetry": "Bg", "area_percent_of_strongest": null, "kinetic_energy_and_motion": "O 90%; bends CO₃ groups"}, {"frequency_cm-1": 746, "symmetry": "Ag", "area_percent_of_strongest": null, "kinetic_energy_and_motion": "O 91%; bends CO₃ groups"}, {"frequency_cm-1": 847, "symmetry": "Bg", "area_percent_of_strongest": null, "kinetic_energy_and_motion": "C 79%, O 21%; bends CO₃ groups"}, {"frequency_cm-1": 850, "symmetry": "Ag", "area_percent_of_strongest": null, "kinetic_energy_and_motion": "C 79%, O 21%; bends CO₃ groups"}, {"frequency_cm-1": 1102, "symmetry": "Bg", "area_percent_of_strongest": null, "kinetic_energy_and_motion": "O 99%; stretches C–O symmetrically"}, {"frequency_cm-1": 1110, "symmetry": "Ag", "area_percent_of_strongest": null, "kinetic_energy_and_motion": "O 99%; stretches C–O symmetrically"}, {"frequency_cm-1": 1401, "symmetry": "Ag", "area_percent_of_strongest": null, "kinetic_energy_and_motion": "C 71%, O 29%; stretches C–O antisymmetrically"}, {"frequency_cm-1": 1409, "symmetry": "Bg", "area_percent_of_strongest": null, "kinetic_energy_and_motion": "C 71%, O 29%; stretches C–O antisymmetrically"}, {"frequency_cm-1": 1509, "symmetry": "Ag", "area_percent_of_strongest": null, "kinetic_energy_and_motion": "C 73%, O 26%; stretches C–O antisymmetrically"}, {"frequency_cm-1": 1518, "symmetry": "Bg", "area_percent_of_strongest": null, "kinetic_energy_and_motion": "C 73%, O 27%; stretches C–O antisymmetrically"}], "optical_modes_by_where_symmetry_allows_them": {"Raman": "14Ag + 16Bg", "infrared": "13Au + 14Bu"}, "mean_electronic_permittivity_in_PBEsol": null}, "ground_state": {"method": "r²SCAN", "program": "dft", "energy_above_hull_meV_per_atom": 0, "magnetic_order": "antiferromagnetic", "kind_of_order_is_decided_in_this_method": false}, "notes_on_the_results": {"notes": ["By the unsettled areas, the line of largest area, at 86 cm⁻¹ and of symmetry Bg, has an efficiency of 93.1 × 10⁻⁹ per cm and steradian, and 25% of the area of all the lines. Together, they have 371 × 10⁻⁹ per cm and steradian.", "In the vibration at 86 cm⁻¹, with the largest move of an atom taken as 0.1 Å, the first-order changes of length include −0.02 to +0.02 Å for Gd–O (2.31 to 2.51 Å long, and changing most at 2.31) and −0.10 to +0.10 Å for K–O (2.80 to 3.20 Å long, and changing most at 3.04).", "For the three strongest lines by the unsettled areas, the sites with at least 15% of the kinetic energy are: O2 (38%), O3 (21%) and K (16%) in the Bg line at 86 cm⁻¹; O1 (71%) and O3 (18%) in the Ag line at 336 cm⁻¹; C (71%) in the Ag line at 1401 cm⁻¹. An element's sites are numbered in the structure's order.", "With a least direct gap of only 2.89 eV in PBEsol, the Raman strengths are rough, and in our test a gap of 1.2 eV gave ZnO the wrong strongest line. They grow fast as a gap narrows, so any error in the gap shows in them, and a laser of 2.33 eV that is near the real gap, or above it, gives other strengths, by resonance.", "A separate calculation of its harmonic spectrum, by frozen waves, found no imaginary mode at its own wavevectors.", "The remaining notes are on the crystal's structure and ground state.", "The magnetic order is undecided, since the lowest states are too close to rank with confidence."]}, "run_times": {"this_property": ["r²SCAN finite-difference Γ-point phonons with their ground state (20 atoms, 45 k-points, spin-polarised): 8.0 min on 16 vCPUs (AMD EPYC).", "PBEsol single point (20 atoms, 45 k-points, spin-polarised): 33 s on 4 vCPUs (Intel Xeon).", "PBEsol single point (20 atoms, 160 k-points, spin-polarised): 32 s on 16 vCPUs (Intel Xeon).", "PBEsol DFPT Raman tensors and χ⁽²⁾ with their ground state (20 atoms, 4×4×4 k-mesh, 4×4×4 k-mesh for the field's response in a reduced basis, spin-polarised): 8.7 min on 16 vCPUs (AMD EPYC).", "PBEsol single point with band energies, 2 runs (20 atoms, 160 k-points, spin-polarised): 33 s (bands at 44 k-points) and 35 s (bands at 90 k-points) on 16 vCPUs (Intel Xeon).", "Together these used 4.9 vCPU-hours."]}}